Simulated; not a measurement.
{"formula": "Ni2IrPd", "space_group": "Pmmm", "property": "magnetic ordering temperature, exchange couplings and magnons", "method": {"name": "r²SCAN linear response, with a classical Monte Carlo", "program": "The DFT code and UppASD 6.0.2"}, "notes": ["The spins are turned slightly, with all the electrons free to relax, and the energy is mapped on E = −Σ J e·e over pairs of unit vectors, so a positive J favours parallel spins.", "The Curie–Weiss temperature is much rougher than an ordering temperature, and can have the wrong sign where couplings compete.", "A coupling's neighbours are the number of such pairs that an atom of its first site has, on average.", "The values leave out spin–orbit coupling.", "The remaining notes are on the crystal's structure and ground state.", "r²SCAN can give a metal moments that are too large, or that the real one lacks, and can choose the wrong order."], "caution": "Some of these results are doubtful; see the notes after them.", "values": {"neel_temperature_K": 269, "mean_field_temperature_K": 315, "curie_weiss_temperature_K": 154, "model_keeps_the_order": true, "magnon_bandwidth_meV": 188, "mean_spins_with_what_they_induce_μB": {"Ni": 1.12}, "chief_couplings": [{"pair": "Ni–Ni", "distance_Å": 2.56, "neighbours": 1, "spins": "opposed", "J_meV": -7.5}, {"pair": "Ni–Ni", "distance_Å": 2.67, "neighbours": 2, "spins": "opposed", "J_meV": 6.0}, {"pair": "Ni–Ni", "distance_Å": 2.83, "neighbours": 1, "spins": "opposed", "J_meV": 11.3}, {"pair": "Ni–Ni", "distance_Å": 3.52, "neighbours": 2, "spins": "opposed", "J_meV": 1.8}, {"pair": "Ni–Ni", "distance_Å": 3.7, "neighbours": 2, "spins": "parallel", "J_meV": 7.9}, {"pair": "Ni–Ni", "distance_Å": 3.89, "neighbours": 2, "spins": "parallel", "J_meV": 1.6}, {"pair": "Ni–Ni", "distance_Å": 4.36, "neighbours": 2, "spins": "parallel", "J_meV": 5.1}, {"pair": "Ni–Ni", "distance_Å": 4.42, "neighbours": 4, "spins": "parallel", "J_meV": 2.3}, {"pair": "Ni–Ni", "distance_Å": 5.11, "neighbours": 4, "spins": "opposed", "J_meV": -7.2}, {"pair": "Ni–Ni", "distance_Å": 5.39, "neighbours": 2, "spins": "parallel", "J_meV": 4.3}]}, "structure": {"cell": {"a": 2.668, "b": 3.525, "c": 5.39}, "sites": [["Ni", "2q", 0, 0, 0.2373], ["Ir", "1f", 0.5, 0.5, 0], ["Pd", "1h", 0.5, 0.5, 0.5]], "relaxed_in": "r²SCAN", "starting_structure": "a calculated one from the Alexandria database"}, "ground_state": {"method": "r²SCAN", "program": "dft", "energy_above_hull_meV_per_atom": 72, "magnetic_order": "antiferromagnetic"}, "notes_on_the_results": {"notes": ["With all its spins parallel, the crystal lies 5.5 meV per spin above this order in r²SCAN, which is far less than in the model. So its spins don't follow the model, and none of these values can be relied on.", "In this calculation it is a metal.", "All of one atom's couplings add up to: Ni +81.4 meV. In such a sum each counts as positive where it favours this order. The model fades them out between 12 and 24 Å, and each sum is of the faded ones, though the chief couplings are given whole. Couplings that aren't listed change these sums markedly. In the model, parallel spins lie 21 meV per spin above this order, with the structure held.", "In the model this order is stable against every small turn, so no spiral, canting or other order lies lower.", "Moments this small change their size as they turn, which the model leaves out, so the temperatures may be wrong by a factor of two or more. Couplings that oppose this order cancel 39% of those that favour it. The Monte Carlo's figure is sensitive to errors in that share.", "The magnons are from linear spin-wave theory without anisotropy, and long waves travel at 49 km/s in the fastest direction. The long waves' speed in the slowest direction couldn't be settled. But the long waves depend too much on distant couplings for that to be given as a value. The higher magnons would be broadened by the electrons' spin flips. The model holds these small moments at a fixed size, so its magnons may be far off.", "The response is on a k-mesh of 1,089 points, with a smearing of 0.1 eV.", "A metal's distant couplings converge slowly. In our test on 142 metals of up to 16 atoms, by the force theorem, a k-mesh 1.5 times as fine, with the couplings faded out by 36 Å, changed the mean-field temperature by a median 1%. It changed those stiffnesses and magnon speeds that we would give as values by a median 3%, and one in ten by over 14%, and it reversed the order's stability against small turns in 9 of the metals."]}, "run_times": {"this_property": ["r²SCAN single point (8 atoms, 144 k-points, spin-polarised, light settings): 6 s on 4 vCPUs (AMD EPYC).", "r²SCAN single point with exchange couplings (8 atoms, 1,089 k-points, spin-polarised): 8.7 min on 16 vCPUs (Intel Xeon).", "UppASD, classical Heisenberg Monte Carlo temperature scan with the model's ground state and spin waves (4 spins and 4,544 couplings per cell, supercells of some thousands of spins): 9.2 min on 4 vCPUs (Intel Xeon).", "Together these used 2.9 vCPU-hours."]}}